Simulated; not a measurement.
{"formula": "MgNiRhGe", "space_group": "F-43m", "property": "orbital make-up of the electronic states", "method": {"name": "r²SCAN, with Löwdin's projections of the states", "program": "our DFT code", "known_error": "In our tests on 61 crystals, our DFT code and VASP agreed within 0.05 eV on a centre and 1 point on a share nine times in ten, but another choice of orbitals often changes a share by 10 to 60% of itself, and typically moves a centre by 0.1 eV, or by 0.3 for an early metal's d and 0.7 for a metal's p."}, "notes": ["Our DFT code projects the states on free atoms' orbitals, made orthogonal by Löwdin's method, and our own script averages over energy, so counts and shares are approximate.", "A shell's centre is the mean energy of the middle 80% of its filled states, over all its element's atoms, and its marks are the means around their 10% and 90% points. Its count includes its share of the bonds, so a formally empty shell has one too.", "Energies are from the Fermi level, and states are counted down to −12 eV, or −17 for Ge 4s and Ge 4p. A shell may have gaps between its marks, so its centre is a mean and needn't be a level. Weight in a distant band can pull a mark far out, and the centre too.", "Densities of states are of both spins, and are converged to about 5%, except beside narrow peaks and in dips. Those at the Fermi level are averaged over about 0.1 eV, so beside a steep edge they take in its tail.", "The rest of the states lies in shells that aren't named, such as most elements' outer s, or in no orbital, as between the atoms. Most metals' empty p shells aren't projected on, so their neighbours' counts and shares take in part of that weight."], "structure": {"cell": {"a": 5.972}, "sites": [["Mg", "4a", 0, 0, 0], ["Ni", "4c", 0.25, 0.25, 0.25], ["Rh", "4d", 0.75, 0.75, 0.75], ["Ge", "4b", 0.5, 0.5, 0.5]], "relaxed_in": "r²SCAN", "starting_structure": "a calculated one from the Open Quantum Materials Database"}, "values": {"filled_shells": {"Ni 3d": {"electrons_per_atom": 9.0, "centre_eV": -2.06, "lower_mark_eV": -3.6, "upper_mark_eV": -1.1}, "Rh 4d": {"electrons_per_atom": 8.7, "centre_eV": -3.03, "lower_mark_eV": -5.2, "upper_mark_eV": -1.3}, "Ge 4s": {"electrons_per_atom": 1.4, "centre_eV": -10.07, "lower_mark_eV": -11.2, "upper_mark_eV": -5.8}, "Ge 4p": {"electrons_per_atom": 3.3, "centre_eV": -4.6, "lower_mark_eV": -6.6, "upper_mark_eV": -1.4}}, "states_at_the_fermi_level_per_eV_per_atom": 0.74, "mean_states_per_eV_per_atom_in_ranges_from_the_fermi_level": {"−1.5 to 0 eV": 0.5, "−0.3 to 0 eV": 0.76, "0 to 0.3 eV": 0.59, "0 to 1.5 eV": 0.4}, "shares_at_the_fermi_level_percent": {"Ni 3d": 34, "Rh 4d": 34, "Ge 4p": 19, "Ge 4s": 2, "the rest": 11}, "states_at_the_fermi_level_per_eV_per_atom_of_its_element": {"Ni 3d": 1.02, "Rh 4d": 1.02, "Ge 4s": 0.064, "Ge 4p": 0.55}}, "ground_state": {"method": "r²SCAN", "program": "our DFT code", "energy_above_hull_meV_per_atom": 127, "magnetic_order": "none"}, "notes_on_the_results": {"notes": ["Within 1.5 eV of the Fermi level the density of states, per eV and atom and averaged over about 0.1 eV, is highest (1.60) at the lower end of that range. Within 1.5 eV of the Fermi level it is lowest (0.21) at −0.65 eV."]}, "run_times": {"this_property": ["Our DFT code, r²SCAN single point with density of states (4 atoms, 10×10×10 k-mesh, 19×19×19 k-mesh for the density of states): 32 s on 4 vCPUs (Intel Xeon)."]}}